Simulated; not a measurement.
{"material": "Sr₀.₅Pb₀.₅TiO₃/KNbO₃ on NdScO₃(001)", "family": "junctions of perovskite oxides", "design": {"substrate": "NdScO3", "face": "001", "first": "Sr0.5Pb0.5TiO3", "second": "KNbO3"}, "junction": "Sr₀.₅Pb₀.₅TiO₃/KNbO₃ on NdScO₃(001)", "structure": "perovskite", "substrate": "NdScO₃", "face": "(001)", "method": {"program": "dft", "version": "0.2.0 for most permittivities and relaxations of superlattices", "settings": "PAW at 520 eV. Each layer is relaxed in r²SCAN as a strained bulk crystal. Its band edges are those of a dielectric-dependent hybrid, which is PBE0 with its share of exact exchange set once to the inverse of the layer's electronic permittivity in r²SCAN. r²SCAN adds the shifts from a finer k-mesh and from spin–orbit coupling. The potentials at the atoms of an r²SCAN superlattice line up the two layers, whose middles are held while the interfaces relax, and the barriers are the mean of its two interfaces'."}, "check_against_measurements": {"summary": "The barrier for holes was compared with five measured junctions (Schafranek et al., 2011; Treske et al., 2015; Baniecki et al., 2017; Kim et al., 2019; Hoffmann et al., 2026), which are too few for a verdict. Two of the five are photoemission values that their authors think 0.3 and 0.4 eV too small, and two more junctions were left out since laboratories disagree. Its mean error was 0.58 eV in a value, more than the measured values' mean size of 0.34 eV, and 0.43 eV in a change between two junctions, which beats predicting no change (0.73 eV) only through one of the five. Two barriers calculated as 1.1 eV were measured as 0.16 and 0.30 eV, and one calculated as −0.54 eV as 0.15 eV. HSE06, which hadn't been chosen beforehand, did better on the same five, with 0.37 eV in a value and 0.16 eV in a change. The barrier for electrons did worse than predicting no change, with a mean error of 1.2 eV on six junctions, whose values were derived from valence offsets and gaps, or from tunnelling fits that their authors call underestimates (Kim et al., 2017 and 2019; Cho et al., 2021). Alloys and the gaps are unchecked.", "properties": {"barrier for holes": {"bar": "missed, with too few cases, an error in a change of 0.43 eV, against a bar of 0.35 and 0.73 for predicting no change, and an error in a value of 0.58 eV, against a bar of 0.17", "least_change_taken_as_resolved": "0.75 eV"}}, "failed": {"barrier for electrons": "an error in a change of 0.83 eV, against a bar of 0.13 and 0.27 for predicting no change"}}, "warnings": "An alloy is one small ordered cell, the interfaces are undoped, and the atoms don't vibrate. Whether a layer could be grown, or would relax its strain, separate or take another structure, is untested. Each bulk layer keeps a centre of inversion, so a ferroelectric is calculated unpolarised. The superlattice's free planes can polarise. In five junctions with a titanate, barring their moves in the plane changed the r²SCAN line-up by up to 0.05 eV. Relaxed in the DFT code's r²SCAN, eleven alloys' lattice constants lay from 0.1% below to 0.8% above the interpolated ones, so an alloy's strains can be out by that much. Two B cations in equal amounts are in rock-salt order, whose gap may be far from a random alloy's. The layers share an AO plane at one interface and a BO₂ plane at the other, and the barriers are the mean of the two. Those planes leave no charge even where the cations' valences differ, so any electron gas is left out.", "definitions": "The barrier for electrons is the second layer's conduction edge less the first's, and that for holes is the first's valence edge less the second's. Of the four methods, the last is the result, and the only one that the check against measurements speaks of. The substrate only sets the lattice in the plane. Strain is positive under tension, against a lattice that in an alloy is interpolated linearly between calculated ones.", "barriers_from_the_first_layer_into_the_second_eV": {"r²SCAN": {"electrons": -0.45, "holes": 0.492}, "HSE06": {"electrons": -0.682, "holes": 0.77}, "dielectric-dependent hybrid": {"electrons": -0.542, "holes": 0.779}, "that hybrid with spin–orbit coupling": {"electrons": -0.56, "holes": 0.784}}, "calculated_alignment": "staggered (type II)", "layers": [{"material": "Sr₀.₅Pb₀.₅TiO₃", "is_an_ordered_model_of_an_alloy": true, "strains_along_the_cell_vectors_in_the_plane_percent": [2.51, 2.51], "principal_strains_in_the_plane_percent": [2.51, 2.51], "strain_along_the_growth_percent": -1.72, "mean_bonds_A": {"Ti–O": 1.986}, "mean_B_O_B_angles_degrees": {"in the plane": 173.3, "across the plane": 170.8}, "electronic_permittivity_r2scan": 6.57, "share_of_exact_exchange": 0.152, "orbitals_of_the_edges_r2scan": {"valence": {"O 2p": 0.753, "Pb 6s": 0.242}, "conduction": {"O 2p": 0.007, "Ti 3d": 0.992}}, "gap_eV": {"r²SCAN": 1.871, "HSE06": 2.701, "dielectric-dependent hybrid": 2.66, "that hybrid with spin–orbit coupling": 2.633}, "structure_before_relaxing_A": {"symbols": ["O", "O", "O", "O", "O", "O", "O", "O", "O", "O", "O", "O", "Ti", "Ti", "Ti", "Ti", "Sr", "Pb", "Sr", "Pb"], "cell": [[5.683, 0.0, 0.0], [0.0, 5.683, 0.0], [0.0, 0.0, 7.724376]], "positions": [[1.278675, 1.562825, -0.193119], [4.120175, 1.278675, 0.193119], [1.562825, 4.404325, -0.193119], [4.404325, 4.120175, 0.193119], [0.284136, 0.0, 1.931094], [2.557364, 2.8415, 1.931094], [1.278675, 1.562825, 4.055307], [4.120175, 1.278675, 3.669069], [1.562825, 4.404325, 4.055307], [4.404325, 4.120175, 3.669069], [-0.284136, 0.0, 5.793282], [3.125636, 2.8415, 5.793282], [0.0, 0.0, 0.0], [2.8415, 2.8415, 0.0], [0.0, 0.0, 3.862188], [2.8415, 2.8415, 3.862188], [2.8415, 0.0, 1.931094], [0.0, 2.8415, 1.931094], [2.8415, 0.0, 5.793282], [0.0, 2.8415, 5.793282]]}, "structure_after_relaxing_A": {"symbols": ["O", "O", "O", "O", "O", "O", "O", "O", "O", "O", "O", "O", "Ti", "Ti", "Ti", "Ti", "Sr", "Pb", "Sr", "Pb"], "cell": [[5.683, 0.0, 0.0], [0.0, 5.683, 0.0], [0.0, 0.0, 7.705127]], "positions": [[1.436158, 1.405257, 7.587771], [4.245815, 1.404155, 0.113276], [1.437185, 4.278845, 7.591851], [4.246842, 4.277743, 0.117356], [0.165984, 0.002769, 1.926282], [2.697687, 2.838636, 1.926282], [1.436158, 1.405257, 3.969919], [4.245815, 1.404155, 3.739288], [1.437185, 4.278845, 3.965839], [4.246842, 4.277743, 3.735208], [5.517016, -0.002769, 5.778845], [2.985313, 2.844364, 5.778845], [-0.0, -0.0, 0.0], [2.8415, 2.8415, 0.0], [-0.0, -0.0, 3.852563], [2.8415, 2.8415, 3.852563], [2.821055, 0.000927, 1.926282], [-0.058293, 2.842688, 1.926282], [2.861945, -0.000927, 5.778845], [0.058293, 2.840312, 5.778845]]}}, {"material": "KNbO₃", "is_an_ordered_model_of_an_alloy": false, "strains_along_the_cell_vectors_in_the_plane_percent": [0.55, 0.55], "principal_strains_in_the_plane_percent": [0.55, 0.55], "strain_along_the_growth_percent": -0.2, "mean_bonds_A": {"Nb–O": 2.004}, "mean_B_O_B_angles_degrees": {"in the plane": 180.0, "across the plane": 180.0}, "electronic_permittivity_r2scan": 5.76, "share_of_exact_exchange": 0.174, "orbitals_of_the_edges_r2scan": {"valence": {"O 2p": 1.0}, "conduction": {"Nb 4d": 1.0}}, "gap_eV": {"r²SCAN": 1.913, "HSE06": 2.79, "dielectric-dependent hybrid": 2.897, "that hybrid with spin–orbit coupling": 2.856}, "structure_before_relaxing_A": {"symbols": ["O", "O", "O", "O", "O", "O", "O", "O", "O", "O", "O", "O", "Nb", "Nb", "Nb", "Nb", "K", "K", "K", "K"], "cell": [[5.683, 0.0, 0.0], [0.0, 5.683, 0.0], [0.0, 0.0, 7.965814]], "positions": [[1.278675, 1.562825, -0.199174], [4.120175, 1.278675, 0.199174], [1.562825, 4.404325, -0.199174], [4.404325, 4.120175, 0.199174], [0.28411, 0.0, 1.991454], [2.55739, 2.8415, 1.991454], [1.278675, 1.562825, 4.182081], [4.120175, 1.278675, 3.783733], [1.562825, 4.404325, 4.182081], [4.404325, 4.120175, 3.783733], [-0.28411, 0.0, 5.974361], [3.12561, 2.8415, 5.974361], [0.0, 0.0, 0.0], [2.8415, 2.8415, 0.0], [0.0, 0.0, 3.982907], [2.8415, 2.8415, 3.982907], [2.8415, 0.0, 1.991454], [0.0, 2.8415, 1.991454], [2.8415, 0.0, 5.974361], [0.0, 2.8415, 5.974361]]}, "structure_after_relaxing_A": {"symbols": ["O", "O", "O", "O", "O", "O", "O", "O", "O", "O", "O", "O", "Nb", "Nb", "Nb", "Nb", "K", "K", "K", "K"], "cell": [[5.683, 0.0, 0.0], [0.0, 5.683, 0.0], [0.0, 0.0, 7.975807]], "positions": [[1.420755, 1.420757, 7.975786], [4.262255, 1.420743, 2.1e-05], [1.420745, 4.262257, 7.975786], [4.262245, 4.262243, 2.1e-05], [2.2e-05, 1.5e-05, 1.993952], [2.841478, 2.841515, 1.993952], [1.420755, 1.420757, 3.987924], [4.262255, 1.420743, 3.987883], [1.420745, 4.262257, 3.987924], [4.262245, 4.262243, 3.987883], [5.682978, -1.5e-05, 5.981855], [2.841522, 2.841485, 5.981855], [-0.0, -0.0, 0.0], [2.8415, 2.8415, 0.0], [-0.0, -0.0, 3.987904], [2.8415, 2.8415, 3.987904], [2.841485, -1e-06, 1.993952], [1.5e-05, 2.841499, 1.993952], [2.841515, 1e-06, 5.981855], [-1.5e-05, 2.841501, 5.981855]]}}], "superlattice": {"thicknesses_A": {"KNbO₃": 21.9, "Sr₀.₅Pb₀.₅TiO₃": 25.0}, "atoms_held": [1, 3, 6, 8, 11, 14, 17, 20, 23, 26, 29, 31, 34, 36, 39, 42, 45, 48, 51, 53, 56, 59, 63, 66, 70, 73, 76, 79, 82, 85, 89, 92, 95, 98, 102, 105, 108, 111, 115, 118], "structure_before_relaxing_A": {"symbols": ["O", "O", "O", "O", "O", "O", "O", "O", "O", "O", "O", "O", "O", "O", "O", "O", "O", "O", "O", "O", "O", "O", "O", "O", "O", "O", "O", "O", "O", "O", "O", "O", "O", "Nb", "Nb", "Nb", "Nb", "Nb", "Nb", "Nb", "Nb", "Nb", "Nb", "Nb", "K", "K", "K", "K", "K", "K", "K", "K", "K", "K", "K", "O", "O", "O", "O", "O", "O", "O", "O", "O", "O", "O", "O", "O", "O", "O", "O", "O", "O", "O", "O", "O", "O", "O", "O", "O", "O", "O", "O", "O", "O", "O", "O", "O", "O", "O", "O", "O", "O", "O", "Ti", "Ti", "Ti", "Ti", "Ti", "Ti", "Ti", "Ti", "Ti", "Ti", "Ti", "Ti", "Ti", "Sr", "Sr", "Sr", "Pb", "Pb", "Pb", "Sr", "Sr", "Sr", "Sr", "Pb", "Pb", "Pb"], "cell": [[5.683, 0.0, 0.0], [0.0, 5.683, 0.0], [0.0, 0.0, 46.975132]], "positions": [[1.420755, 1.420757, 46.975111], [1.420755, 1.420757, 7.975786], [1.420755, 1.420757, 15.951593], [4.262255, 1.420743, 7.975828], [4.262255, 1.420743, 15.951635], [1.420745, 4.262257, 46.975111], [1.420745, 4.262257, 7.975786], [1.420745, 4.262257, 15.951593], [4.262245, 4.262243, 7.975828], [4.262245, 4.262243, 15.951635], [2.2e-05, 1.5e-05, 1.993952], [2.2e-05, 1.5e-05, 9.969759], [2.2e-05, 1.5e-05, 17.945566], [2.841478, 2.841515, 1.993952], [2.841478, 2.841515, 9.969759], [2.841478, 2.841515, 17.945566], [1.420755, 1.420757, 3.987924], [1.420755, 1.420757, 11.963731], [1.420755, 1.420757, 19.939538], [4.262255, 1.420743, 3.987883], [4.262255, 1.420743, 11.96369], [4.262255, 1.420743, 19.939497], [1.420745, 4.262257, 3.987924], [1.420745, 4.262257, 11.963731], [1.420745, 4.262257, 19.939538], [4.262245, 4.262243, 3.987883], [4.262245, 4.262243, 11.96369], [4.262245, 4.262243, 19.939497], [5.682978, 5.682985, 5.981855], [5.682978, 5.682985, 13.957662], [2.841522, 2.841485, 5.981855], [2.841522, 2.841485, 13.957662], [2.841522, 2.841485, 21.933469], [0.0, 0.0, -0.0], [0.0, 0.0, 7.975807], [0.0, 0.0, 15.951614], [2.8415, 2.8415, 7.975807], [2.8415, 2.8415, 15.951614], [0.0, 0.0, 3.987904], [0.0, 0.0, 11.963711], [0.0, 0.0, 19.939518], [2.8415, 2.8415, 3.987904], [2.8415, 2.8415, 11.963711], [2.8415, 2.8415, 19.939518], [2.841485, 5.682999, 1.993952], [2.841485, 5.682999, 9.969759], [2.841485, 5.682999, 17.945566], [1.5e-05, 2.841499, 1.993952], [1.5e-05, 2.841499, 9.969759], [1.5e-05, 2.841499, 17.945566], [2.841515, 1e-06, 5.981855], [2.841515, 1e-06, 13.957662], [5.682985, 2.841501, 5.981855], [5.682985, 2.841501, 13.957662], [5.682985, 2.841501, 21.933469], [1.436158, 1.405257, 23.742395], [1.436158, 1.405257, 31.447522], [1.436158, 1.405257, 39.152649], [4.245815, 1.404155, 23.973027], [4.245815, 1.404155, 31.678154], [4.245815, 1.404155, 39.383281], [4.245815, 1.404155, 0.113276], [1.437185, 4.278845, 23.746475], [1.437185, 4.278845, 31.451602], [1.437185, 4.278845, 39.156729], [4.246842, 4.277743, 23.977107], [4.246842, 4.277743, 31.682234], [4.246842, 4.277743, 39.387361], [4.246842, 4.277743, 0.117356], [0.165984, 0.002769, 25.786033], [0.165984, 0.002769, 33.49116], [0.165984, 0.002769, 41.196287], [2.697687, 2.838636, 25.786033], [2.697687, 2.838636, 33.49116], [2.697687, 2.838636, 41.196287], [1.436158, 1.405257, 27.82967], [1.436158, 1.405257, 35.534797], [1.436158, 1.405257, 43.239924], [4.245815, 1.404155, 27.599039], [4.245815, 1.404155, 35.304166], [4.245815, 1.404155, 43.009293], [1.437185, 4.278845, 27.82559], [1.437185, 4.278845, 35.530717], [1.437185, 4.278845, 43.235844], [4.246842, 4.277743, 27.594959], [4.246842, 4.277743, 35.300086], [4.246842, 4.277743, 43.005213], [5.517016, 5.680231, 21.933469], [5.517016, 5.680231, 29.638596], [5.517016, 5.680231, 37.343723], [5.517016, 5.680231, 45.04885], [2.985313, 2.844364, 29.638596], [2.985313, 2.844364, 37.343723], [2.985313, 2.844364, 45.04885], [0.0, 0.0, 23.859751], [0.0, 0.0, 31.564878], [0.0, 0.0, 39.270005], [2.8415, 2.8415, 23.859751], [2.8415, 2.8415, 31.564878], [2.8415, 2.8415, 39.270005], [2.8415, 2.8415, 0.0], [0.0, 0.0, 27.712314], [0.0, 0.0, 35.417441], [0.0, 0.0, 43.122568], [2.8415, 2.8415, 27.712314], [2.8415, 2.8415, 35.417441], [2.8415, 2.8415, 43.122568], [2.821055, 0.000927, 25.786033], [2.821055, 0.000927, 33.49116], [2.821055, 0.000927, 41.196287], [5.624707, 2.842688, 25.786033], [5.624707, 2.842688, 33.49116], [5.624707, 2.842688, 41.196287], [2.861945, 5.682073, 21.933469], [2.861945, 5.682073, 29.638596], [2.861945, 5.682073, 37.343723], [2.861945, 5.682073, 45.04885], [0.058293, 2.840312, 29.638596], [0.058293, 2.840312, 37.343723], [0.058293, 2.840312, 45.04885]]}, "structure_after_relaxing_A": {"symbols": ["O", "O", "O", "O", "O", "O", "O", "O", "O", "O", "O", "O", "O", "O", "O", "O", "O", "O", "O", "O", "O", "O", "O", "O", "O", "O", "O", "O", "O", "O", "O", "O", "O", "Nb", "Nb", "Nb", "Nb", "Nb", "Nb", "Nb", "Nb", "Nb", "Nb", "Nb", "K", "K", "K", "K", "K", "K", "K", "K", "K", "K", "K", "O", "O", "O", "O", "O", "O", "O", "O", "O", "O", "O", "O", "O", "O", "O", "O", "O", "O", "O", "O", "O", "O", "O", "O", "O", "O", "O", "O", "O", "O", "O", "O", "O", "O", "O", "O", "O", "O", "O", "Ti", "Ti", "Ti", "Ti", "Ti", "Ti", "Ti", "Ti", "Ti", "Ti", "Ti", "Ti", "Ti", "Sr", "Sr", "Sr", "Pb", "Pb", "Pb", "Sr", "Sr", "Sr", "Sr", "Pb", "Pb", "Pb"], "cell": [[5.683, 0.0, 0.0], [0.0, 5.683, 0.0], [0.0, 0.0, 46.975132]], "positions": [[1.444875, 1.457889, 46.894471], [1.420755, 1.420757, 7.975786], [1.458497, 1.426935, 15.950336], [4.262255, 1.420743, 7.975828], [4.301695, 1.417291, 15.95545], [1.41985, 4.313604, 46.931814], [1.420745, 4.262257, 7.975786], [1.458392, 4.258776, 15.94873], [4.262245, 4.262243, 7.975828], [4.301796, 4.267951, 15.954381], [0.038551, 0.028024, 2.007878], [2.2e-05, 1.5e-05, 9.969759], [0.015211, 0.000768, 17.943046], [2.839994, 2.834092, 2.006658], [2.841478, 2.841515, 9.969759], [2.840567, 2.846953, 17.940316], [1.45206, 1.41897, 4.005772], [1.420755, 1.420757, 11.963731], [1.413016, 1.405416, 19.971188], [4.297593, 1.403152, 3.997373], [4.262255, 1.420743, 11.96369], [4.213135, 1.404619, 19.939628], [1.448665, 4.252627, 3.995645], [1.420745, 4.262257, 11.963731], [1.411401, 4.286073, 19.979745], [4.302994, 4.266841, 3.983252], [4.262245, 4.262243, 11.96369], [4.211333, 4.290668, 19.944234], [0.014853, 5.679145, 5.986655], [5.682978, 5.682985, 13.957662], [2.860153, 2.843167, 5.992194], [2.841522, 2.841485, 13.957662], [2.878268, 2.843667, 21.881523], [5.679286, 5.533794, 0.082142], [0.0, 0.0, 7.975807], [5.551606, 0.001457, 15.949687], [2.8415, 2.8415, 7.975807], [2.708539, 2.843406, 15.950787], [5.545646, 5.675532, 4.02802], [0.0, 0.0, 11.963711], [0.107957, 5.683793, 19.943925], [2.697545, 2.832151, 3.959068], [2.8415, 2.8415, 11.963711], [2.955087, 2.842573, 19.944766], [2.808636, 5.648573, 2.007451], [2.841485, 5.682999, 9.969759], [2.834618, 0.002256, 17.928108], [5.646924, 2.793411, 1.99375], [1.5e-05, 2.841499, 9.969759], [5.679864, 2.843287, 17.944182], [2.807482, 5.679425, 6.000265], [2.841515, 1e-06, 13.957662], [5.651776, 2.838743, 5.99931], [5.682985, 2.841501, 13.957662], [5.674526, 2.827413, 21.974391], [1.515168, 1.420711, 23.815574], [1.436158, 1.405257, 31.447522], [1.409779, 1.504157, 39.181342], [4.288178, 1.381067, 23.93431], [4.245815, 1.404155, 31.678154], [4.186883, 1.414534, 39.375199], [4.233648, 1.451106, 46.965608], [1.502453, 4.311875, 23.802285], [1.437185, 4.278845, 31.451602], [1.440231, 4.371849, 39.17055], [4.281483, 4.334379, 23.886287], [4.246842, 4.277743, 31.682234], [4.268013, 4.307497, 39.356703], [4.252366, 4.313697, 0.013628], [0.133085, 0.08349, 25.787732], [0.165984, 0.002769, 33.49116], [0.120341, 0.127253, 41.200595], [2.851755, 2.902793, 25.777641], [2.697687, 2.838636, 33.49116], [2.708824, 2.911515, 41.201232], [1.495613, 1.436964, 27.805125], [1.436158, 1.405257, 35.534797], [1.434329, 1.485596, 43.193586], [4.264202, 1.488387, 27.611575], [4.245815, 1.404155, 35.304166], [4.211931, 1.452906, 43.062772], [1.431479, 4.318279, 27.803099], [1.437185, 4.278845, 35.530717], [1.437838, 4.360572, 43.184355], [4.242954, 4.366107, 27.651], [4.246842, 4.277743, 35.300086], [4.249242, 4.339811, 43.072294], [5.634397, 0.015087, 21.881685], [5.534669, 0.102941, 29.637019], [5.517016, 5.680231, 37.343723], [5.608373, 0.127426, 45.043037], [3.00267, 2.865474, 29.642209], [2.985313, 2.844364, 37.343723], [2.88519, 2.910732, 45.065152], [5.56996, 5.617088, 23.87461], [0.0, 0.0, 31.564878], [5.675773, 5.518087, 39.257598], [2.665682, 2.825938, 23.870457], [2.8415, 2.8415, 31.564878], [2.873027, 2.715159, 39.286354], [2.860432, 2.678994, 0.04855], [5.662221, 5.500927, 27.710366], [0.0, 0.0, 35.417441], [0.008591, 5.488853, 43.10989], [2.798223, 2.721018, 27.720974], [2.8415, 2.8415, 35.417441], [2.867575, 2.716573, 43.147927], [2.757571, 5.60184, 25.782731], [2.821055, 0.000927, 33.49116], [2.835362, 5.551795, 41.200936], [5.454114, 2.617496, 25.739195], [5.624707, 2.842688, 33.49116], [0.077005, 2.564379, 41.192429], [2.86339, 5.686077, 22.007605], [2.846627, 5.606044, 29.649547], [2.861945, 5.682073, 37.343723], [2.864483, 5.556422, 45.058152], [5.659562, 2.65549, 29.637905], [0.058293, 2.840312, 37.343723], [0.064276, 2.584162, 45.036347]]}}, "run_times": ["r²SCAN relaxation of a strained layer in the DFT code, 4 runs (20 atoms): 21 to 30 s each on 16 vCPUs (AMD EPYC).", "r²SCAN bands and permittivity of a strained layer in the DFT code, 2 runs (20 atoms): 80 to 143 s each on 16 vCPUs (AMD EPYC, Intel Xeon).", "r²SCAN, HSE06, dielectric-dependent hybrid and spin–orbit levels of a strained layer in the DFT code, 2 runs (20 atoms): 98 to 145 s each on 16 vCPUs (AMD EPYC, Intel Xeon).", "r²SCAN relaxation of the superlattice (120 atoms): 405 s on 16 vCPUs (Intel Xeon).", "r²SCAN relaxation of the superlattice (120 atoms): 215 s on 16 vCPUs (Intel Xeon)."]}